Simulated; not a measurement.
{"material": "amorphous SiO₂/largely crystalline HfO₂ with an oxide layer of 75% Mg and 25% La", "family": "dipole layers between amorphous silica and largely crystalline hafnia", "design": {"dopant": "La", "codopant": "Mg", "share": 75}, "added_cations_1e14_per_cm2": {"La": 1.81, "Mg": 5.44}, "method": "Learned potentials made this structure. NEP89 quenched the two films, and PET-MAD relaxed them, and then, with every mass set to 25 u, melted the middle of the stack at 5000 K, held it at 3200 K for 4.5 ps, cooled it to 1400 K in 9 ps and then to 100 K, and relaxed it. r²SCAN at 500 eV (PAW, Γ point, dipole correction) then relaxed it for up to 12 steps, towards 0.12 eV/Å. Atoms tagged 0 stayed where the potentials put them, and those tagged 2 moved as one body. The undoped stacks' and crystalline oxides' values were calculated beforehand in the DFT code, with the same PAW files. A threshold shift is the vacuum step of a blank, which is the same stack with a layer of HfO₂, less this stack's.", "check_against_measurements": "This method missed its check: for six elements, differences between mean shifts were 0.32 V off, where 0.25 was allowed and predicting no change gives 0.44. That supports a large change's direction, and not its size. The other quantities are unchecked.", "limits": "There is no silicon channel, gate metal or fixed charge, and the layer was put at the interface by hand. The potentials have no explicit long-range electrostatics. PET-MAD's energies favour large dipoles more than r²SCAN's do, so it probably exaggerates differences between layers. The slab's free faces can set its gap. The melt's height is fixed by an assumed volume for each oxide, which the added thickness mostly repeats.", "note": "This is one small glass. Its step scatters from glass to glass by 0.6 to 1.2 V, depending on the layer, so only the mean of many is a prediction. A state's shares are as the DFT code divides it among the atoms, and another division would give other shares.", "zero_of_the_shifts": "The blank only adds HfO₂ to HfO₂, which should shift nothing, yet its vacuum step lies 0.26 ± 0.05 V from that of the stack with no layer, for an unknown cause. So the zero of these shifts is unsure by about that much, and those from the blank were mostly more negative than the measured ones.", "threshold_shift_of_all_cells_V": {"mean": -0.414, "standard_error": 0.083, "cells": 127, "mean_from_the_stack_with_no_layer": -0.152}, "r2SCAN": {"vacuum_step_hafnia_less_silica_eV": -0.759, "slab_gap_eV": 3.929, "highest_filled_state_shares": {"Si": 0.02, "O": 0.95, "Hf": 0.0, "Mg": 0.01, "La": 0.01}, "lowest_empty_state_shares": {"Si": 0.0, "O": 0.39, "Hf": 0.61, "Mg": 0.0, "La": 0.0}, "threshold_shift_V": -1.333, "largest_force_left_eV_per_angstrom": 0.086, "dopants": {"La": {"effective_coordination_number": 5.67, "oxygen_bond_angstrom": 2.429, "share_of_its_oxygens_on_Si": 0.54, "share_of_its_oxygens_on_Hf": 0.62}, "Mg": {"effective_coordination_number": 4.21, "oxygen_bond_angstrom": 2.012, "share_of_its_oxygens_on_Si": 0.67, "share_of_its_oxygens_on_Hf": 0.43}}, "Si_O_Si_bridges": 41, "oxygens_on_one_Si": 15, "O_O_bonds": 0}, "structure_from_the_learned_potentials": {"cell_angstrom": [10.5, 10.5, 28.0], "elements": "Si O Si Si Si O O O O Si O O Si O O O O O Si O O Si O O Si Si O Si O Si O O O O Si O O Si O Si O O O Si Si O Si Si Si O Si O O O Si O O O O O O O O Si O O O O O Si O O O Hf Hf Hf Hf Hf Hf O Hf O Hf O O O O O Hf Hf O O O O Hf O O O Hf O O O O O Hf O O O O Hf Hf Hf Hf O O O O O O O O Hf O Hf O O O Hf O O O O Hf O O O O Hf O Hf O O Hf O Mg La O O O O O Mg Mg La Mg Mg O O Mg O O", "tags": "11110110001110111110001100100110001001000111100100111100011001000011011112122121111121212221122221111212121121221211221111211221112211222222122211111111111111111", "positions_angstrom": [[9.389, 9.038, 13.854], [8.46, 9.863, 11.919], [6.021, 6.428, 10.934], [2.701, 7.906, 9.236], [8.864, 7.868, 6.252], [0.482, 9.498, 11.084], [2.237, 7.326, 10.737], [5.533, 2.681, 6.589], [7.373, 4.471, 5.949], [2.384, 2.802, 8.805], [6.239, 0.884, 13.137], [9.232, 3.507, 10.143], [3.879, 4.114, 13.131], [10.433, 10.126, 8.48], [5.014, 0.578, 10.769], [8.905, 0.681, 9.859], [9.167, 8.208, 10.038], [3.106, 1.564, 9.526], [8.022, 7.377, 9.274], [9.747, 3.645, 5.301], [7.304, 3.575, 8.394], [9.928, 2.061, 5.681], [4.797, 7.315, 11.558], [9.593, 7.657, 12.991], [4.35, 5.27, 8.709], [6.373, 3.944, 7.1], [3.401, 9.373, 9.348], [0.784, 9.171, 7.468], [3.167, 4.187, 8.59], [3.334, 6.814, 11.902], [2.864, 7.608, 13.209], [6.188, 0.344, 5.571], [8.029, 0.079, 7.416], [1.421, 7.861, 8.154], [0.135, 3.855, 11.003], [2.064, 2.247, 7.342], [4.922, 0.519, 7.923], [4.88, 1.201, 12.303], [10.311, 8.581, 6.331], [8.949, 4.845, 6.082], [3.718, 6.763, 8.789], [2.128, 6.855, 15.482], [7.025, 5.917, 12.049], [8.592, 4.39, 8.957], [4.152, 0.338, 9.387], [1.906, 10.106, 6.785], [2.13, 1.106, 6.208], [9.481, 9.726, 10.67], [5.07, 1.144, 6.423], [5.334, 5.141, 7.441], [3.343, 0.46, 14.668], [3.361, 1.062, 17.418], [4.548, 2.825, 12.361], [8.281, 5.822, 9.581], [7.746, 10.481, 5.81], [3.649, 1.097, 5.625], [9.071, 6.394, 5.577], [5.32, 5.21, 10.029], [4.807, 4.825, 14.272], [9.815, 1.931, 7.31], [0.899, 1.515, 5.21], [3.612, 0.497, 13.07], [9.45, 4.824, 7.639], [9.256, 0.728, 8.249], [8.181, 7.773, 7.737], [7.981, 8.925, 5.371], [3.337, 5.203, 12.015], [8.068, 1.717, 14.942], [8.751, 1.072, 5.093], [3.158, 7.892, 14.774], [6.56, 7.588, 9.869], [1.227, 3.31, 9.876], [2.57, 3.834, 14.036], [6.919, 9.048, 22.478], [5.11, 7.658, 17.473], [8.669, 6.464, 21.379], [5.167, 1.212, 21.376], [3.387, 4.719, 18.777], [5.167, 6.461, 21.38], [0.186, 3.139, 15.876], [6.864, 4.973, 18.585], [10.094, 0.049, 13.751], [8.654, 3.323, 15.992], [3.573, 6.03, 17.319], [1.666, 10.342, 22.847], [6.775, 1.104, 17.129], [10.422, 5.055, 20.9], [1.729, 6.155, 19.239], [10.418, 9.05, 22.478], [1.667, 6.462, 21.383], [10.414, 10.304, 20.894], [8.556, 9.08, 18.588], [1.456, 3.627, 18.634], [3.416, 10.299, 20.892], [10.418, 3.798, 22.48], [6.919, 2.325, 21.088], [1.665, 2.648, 22.904], [5.246, 6.252, 19.199], [6.723, 0.185, 15.244], [1.636, 0.784, 19.23], [8.617, 1.003, 19.295], [8.669, 7.899, 22.906], [6.519, 3.727, 16.678], [5.167, 10.34, 22.849], [6.941, 10.256, 18.688], [10.419, 7.58, 21.088], [8.743, 3.839, 18.016], [8.308, 4.831, 14.73], [8.666, 10.341, 22.853], [3.537, 10.21, 18.849], [8.669, 1.212, 21.378], [3.418, 9.048, 22.477], [10.226, 10.322, 18.793], [1.668, 7.902, 22.907], [5.166, 1.061, 19.193], [0.51, 8.649, 18.013], [6.92, 10.298, 20.893], [3.417, 7.574, 21.091], [3.205, 8.606, 17.692], [0.171, 0.733, 17.054], [4.63, 7.702, 15.391], [5.109, 2.289, 17.413], [10.417, 2.332, 21.086], [1.619, 2.147, 17.22], [0.028, 6.018, 17.183], [6.919, 7.575, 21.089], [8.665, 5.09, 22.85], [1.69, 7.207, 17.463], [10.194, 8.603, 15.288], [5.278, 9.028, 19.014], [5.168, 2.648, 22.903], [3.414, 5.047, 20.897], [10.28, 4.912, 18.782], [2.035, 1.34, 15.11], [6.915, 5.049, 20.895], [3.417, 2.325, 21.089], [5.166, 5.09, 22.852], [3.416, 3.797, 22.48], [8.669, 2.649, 22.906], [1.665, 1.214, 21.375], [5.182, 3.69, 18.896], [5.168, 7.899, 22.903], [6.918, 3.796, 22.478], [1.668, 5.091, 22.859], [6.398, 5.198, 15.258], [8.75, 7.698, 16.79], [3.391, 3.497, 16.946], [10.488, 5.402, 11.5], [6.529, 9.132, 16.819], [8.587, 6.096, 19.23], [4.755, 0.839, 15.385], [0.69, 10.268, 15.378], [3.195, 4.989, 15.571], [8.546, 1.473, 12.517], [1.028, 2.752, 14.063], [0.287, 7.502, 11.407], [6.682, 6.301, 17.003], [2.684, 9.472, 15.014], [8.768, 5.863, 12.868], [0.068, 2.898, 12.333], [7.869, 9.215, 14.511]]}, "structure_after_r2SCAN": {"cell_angstrom": [10.5, 10.5, 28.0], "elements": "Si O Si Si Si O O O O Si O O Si O O O O O Si O O Si O O Si Si O Si O Si O O O O Si O O Si O Si O O O Si Si O Si Si Si O Si O O O Si O O O O O O O O Si O O O O O Si O O O Hf Hf Hf Hf Hf Hf O Hf O Hf O O O O O Hf Hf O O O O Hf O O O Hf O O O O O Hf O O O O Hf Hf Hf Hf O O O O O O O O Hf O Hf O O O Hf O O O O Hf O O O O Hf O Hf O O Hf O Mg La O O O O O Mg Mg La Mg Mg O O Mg O O", "tags": "11110110001110111110001100100110001001000111100100111100011001000011011112122121111121212221122221111212121121221211221111211221112211222222122211111111111111111", "positions_angstrom": [[9.102, 9.1, 13.612], [8.394, 9.778, 11.901], [5.967, 6.43, 10.935], [2.689, 7.901, 9.194], [8.864, 7.868, 6.252], [0.451, 9.485, 11.125], [2.162, 7.306, 10.631], [5.533, 2.681, 6.589], [7.373, 4.471, 5.949], [2.384, 2.802, 8.805], [6.032, 0.863, 13.041], [9.212, 3.482, 10.084], [3.68, 4.09, 12.959], [10.433, 10.126, 8.48], [4.981, 0.546, 10.705], [8.882, 0.646, 9.862], [9.165, 8.214, 9.996], [3.071, 1.542, 9.514], [8.004, 7.379, 9.275], [9.747, 3.645, 5.301], [7.304, 3.575, 8.394], [9.928, 2.061, 5.681], [4.712, 7.294, 11.54], [9.424, 7.646, 12.874], [4.35, 5.27, 8.709], [6.373, 3.944, 7.1], [3.377, 9.363, 9.303], [0.784, 9.171, 7.468], [3.167, 4.187, 8.59], [3.232, 6.777, 11.788], [2.613, 7.566, 13.026], [6.188, 0.344, 5.571], [8.029, 0.079, 7.416], [1.421, 7.861, 8.154], [0.092, 3.832, 10.964], [2.064, 2.247, 7.342], [4.922, 0.519, 7.923], [4.694, 1.19, 12.195], [10.311, 8.581, 6.331], [8.949, 4.845, 6.082], [3.718, 6.763, 8.789], [1.793, 6.861, 15.254], [6.931, 5.882, 12.059], [8.579, 4.405, 8.941], [4.114, 0.32, 9.343], [1.906, 10.106, 6.785], [2.13, 1.106, 6.208], [9.465, 9.698, 10.671], [5.07, 1.144, 6.423], [5.334, 5.141, 7.441], [3.054, 0.46, 14.476], [3.032, 1.038, 17.2], [4.386, 2.81, 12.212], [8.255, 5.823, 9.584], [7.746, 10.481, 5.81], [3.649, 1.097, 5.625], [9.071, 6.394, 5.577], [5.317, 5.202, 10.02], [4.563, 4.831, 14.101], [9.815, 1.931, 7.31], [0.899, 1.515, 5.21], [3.376, 0.507, 12.881], [9.45, 4.824, 7.639], [9.256, 0.728, 8.249], [8.181, 7.773, 7.737], [7.981, 8.925, 5.371], [3.207, 5.17, 11.812], [7.818, 1.708, 14.772], [8.751, 1.072, 5.093], [2.845, 7.895, 14.59], [6.545, 7.591, 9.891], [1.218, 3.295, 9.872], [2.343, 3.819, 13.811], [6.545, 9.039, 22.241], [4.768, 7.651, 17.261], [8.295, 6.455, 21.142], [4.792, 1.204, 21.14], [3.042, 4.721, 18.553], [4.792, 6.453, 21.143], [-0.081, 3.166, 15.724], [6.519, 4.963, 18.354], [9.832, 0.131, 13.622], [8.383, 3.289, 15.845], [3.216, 6.027, 17.093], [1.291, 10.334, 22.611], [6.458, 1.12, 16.931], [10.048, 5.047, 20.663], [1.363, 6.17, 19.004], [10.044, 9.042, 22.242], [1.292, 6.454, 21.147], [10.04, 10.296, 20.658], [8.209, 9.09, 18.353], [1.119, 3.644, 18.444], [3.041, 10.291, 20.656], [10.044, 3.79, 22.244], [6.544, 2.317, 20.852], [1.291, 2.64, 22.667], [4.883, 6.243, 18.962], [6.443, 0.184, 15.065], [1.282, 0.804, 18.996], [8.25, 1.004, 19.064], [8.295, 7.891, 22.669], [6.211, 3.718, 16.473], [4.792, 10.332, 22.612], [6.586, 10.249, 18.467], [10.044, 7.572, 20.852], [8.413, 3.822, 17.841], [8.095, 4.795, 14.585], [8.291, 10.333, 22.616], [3.184, 10.191, 18.62], [8.294, 1.204, 21.141], [3.044, 9.04, 22.24], [9.864, 10.329, 18.565], [1.293, 7.894, 22.67], [4.809, 1.053, 18.965], [0.183, 8.666, 17.816], [6.545, 10.29, 20.656], [3.042, 7.566, 20.854], [2.858, 8.597, 17.455], [-0.191, 0.769, 16.846], [4.312, 7.7, 15.192], [4.778, 2.283, 17.199], [10.043, 2.324, 20.849], [1.3, 2.146, 17.068], [-0.33, 6.025, 16.941], [6.544, 7.566, 20.853], [8.29, 5.082, 22.613], [1.324, 7.212, 17.23], [9.892, 8.656, 15.099], [4.918, 9.02, 18.794], [4.793, 2.64, 22.666], [3.04, 5.039, 20.66], [9.935, 4.934, 18.555], [1.763, 1.341, 14.934], [6.541, 5.04, 20.658], [3.042, 2.317, 20.852], [4.791, 5.081, 22.616], [3.042, 3.788, 22.243], [8.295, 2.641, 22.669], [1.29, 1.206, 21.138], [4.834, 3.689, 18.675], [4.794, 7.891, 22.667], [6.544, 3.788, 22.241], [1.293, 5.083, 22.623], [6.171, 5.182, 15.045], [8.41, 7.721, 16.54], [3.049, 3.484, 16.737], [10.454, 5.371, 11.471], [6.186, 9.134, 16.609], [8.228, 6.094, 18.996], [4.46, 0.841, 15.197], [0.395, 10.288, 15.218], [2.91, 4.989, 15.362], [8.35, 1.507, 12.392], [0.795, 2.764, 13.963], [0.285, 7.481, 11.456], [6.352, 6.298, 16.778], [2.382, 9.475, 14.785], [8.696, 5.831, 12.82], [-0.107, 2.854, 12.254], [7.59, 9.22, 14.326]]}, "run_times": ["melt and quench of 2 cells with the learned potential PET-MAD, 64 runs (161 atoms): 1,964 to 5,217 s each on 4 vCPUs (AMD EPYC, Intel Xeon).", "r²SCAN relaxation, 127 runs (161 atoms): 102 to 968 s each on 16 vCPUs (AMD EPYC, Intel Xeon).", "HSE06 single point, 4 runs (161 atoms): 380 to 702 s each on 16 vCPUs (AMD EPYC, Intel Xeon)."]}